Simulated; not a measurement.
{"formula": "Y2PtSi3", "space_group": "P6/mmm", "property": "optical response and colour of a metal", "method": {"name": "r²SCAN", "program": "dft", "known_error": "In our tests on 21 metals, its reflectance near 633 nm missed the measured one by 4 percentage points in the median, but by 19 to 28 in copper, TiN and AuAl₂, and in an earlier test by 38 in VN."}, "notes": ["The spectrum is that of independent particles, without local fields or spin–orbit coupling. The free electrons' damping isn't calculated, but taken as 0.1 eV. The transitions between bands are smeared by 0.1 eV, and their lifetimes, which would smooth peaks and dips, are left out.", "A reflectance is a flat surface's at normal incidence, and the colour is that of its mirror reflection in daylight. They and ε are means over polarisations. The film is free-standing and has that mean ε, and the sunlight is AM1.5G. The sphere is far smaller than the wavelength, and a value for a range is a mean over photon energy.", "The lowest plasmon is taken as the first energy at which ε₁ rises through zero with an ε₂ under 2, or under 5 if that zero is sharp. The strongest peak of energy loss can lie far higher. Over 8 eV ε₁ often grazes zero, so the plasmon can be many eV wide, and another zero could have counted. Its energy hasn't been tested against measurement."], "caution": "The crystal's structure or ground state is in some doubt; see the notes after the results.", "structure": {"cell": {"a": 8.098, "c": 4.12}, "sites": [["Y", "1a", 0, 0, 0], ["Y", "3f", 0.5, 0, 0], ["Pt", "2d", "1/3", "2/3", 0.5], ["Si", "6m", 0.166, 0.332, 0.5]], "relaxed_in": "r²SCAN", "starting_structure": "a guess, made by putting other elements into another crystal's structure, and relaxing or resizing it with learned potentials"}, "values": {"unscreened_plasma_energy_of_free_electrons_eV": 3.37, "least_unscreened_plasma_energy_over_polarisations_eV": 3.24, "polarisation_of_plasmon_and_onset": "along c", "lowest_plasmon_eV": 15.54, "interband_onset_eV": null, "reflectance_percent": {"450 nm": 46, "550 nm": 50, "633 nm": 52, "650 nm": 52}, "permittivity_at_633_nm": {"ε1": 10, "ε2": 24}, "interband_ε2": {"0.5 eV": 22, "0.75 eV": 12, "1 eV": 13, "1.25 eV": 15, "1.5 eV": 18, "2 eV": 24, "3 eV": 15, "5 eV": 7.8}, "colour_CIELAB": {"L*": 76, "a*": 0, "b*": 4, "C*": 4}, "sunlight_absorbed_by_an_opaque_piece_percent": 51, "daylight_through_a_10_nm_film_percent": 22, "width_of_hyperbolic_range_eV": 0.0, "absorption_of_a_small_sphere_in_water_um2_per_um3": {"400 to 700 nm": 13, "700 to 1350 nm": 4.9}, "mean_interband_ε2_from_800_to_2500_nm": 15}, "ground_state": {"method": "r²SCAN", "program": "dft", "energy_above_hull_meV_per_atom": 0, "magnetic_order": "none"}, "notes_on_the_results": {"notes": ["The free electrons' plasma energy is 3.37 eV (3.2 across c and 3.6 along c). The plasmon is given for light polarised along c, where the crystal conducts best. That polarisation's ε₁ first rises through zero at 1.06 eV, but with an ε₂ of 12 that is too damped to count as a plasmon. The lowest zero that is sharp, or has little loss, is the plasmon at 15.54 eV.", "Up to 8 eV, the mean ε₂ of the transitions between bands has a local peak of 24 at 2.0 eV. For light polarised along c, the ε₂ of the transitions between bands is already over 1 at 0.3 eV, the lowest energy that is looked at, so no onset is given. A clear window, in which it stays under 1 just above the plasmon, is looked for only where the plasmon lies under 5 eV.", "At 633 nm, depending on the polarisation, it reflects 55% across c and 45% along c, a contrast of 10 points.", "The absorption of a small sphere of it in water has no strong, clear peak between 0.5 and 5 eV, but rises to 65 μm² per μm³ by 5 eV. The sphere's plasmon needs ε₁ near −3.5 and a small ε₂.", "From 5.36 eV to 6.85 eV, ε₁ is negative for one polarisation and positive for another, and that is the widest of several such stretches. But to count as hyperbolic it has to be larger in size than ε₂ in both, and no such range is 0.05 eV wide. Within that stretch it comes nearest at 5.92 eV, where ε is −3.0 + 7.8i across c and 2.0 + 6.3i along c.", "The remaining notes are on the crystal's structure and ground state.", "Learned potentials relaxed some other structures of this formula and put them higher, and DFT didn't calculate them, so one may still be lower."]}, "run_times": {"this_property": ["r²SCAN single point with independent-particle optics (12 atoms, 297 k-points, 151 bands, k·p interpolation between the k-points): 67 s on 4 vCPUs (AMD EPYC)."]}}